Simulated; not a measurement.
{"formula": "Mn2TeSe3", "space_group": "Pm", "property": "magnetocrystalline anisotropy and orbital moments", "method": {"name": "r²SCAN with spin–orbit coupling, in the projected form, by second variation, summed by tetrahedra, without the spins' canting", "program": "dft", "known_error": "On 20 ferromagnetic metals in our tests, given their measured structures and orders, it had the measured easy direction for 16 and the anisotropy constant within a factor of two for 10, but another order can reverse its sign. r²SCAN has no unique form for spins that can tilt. On 60 random magnets with small cells, in the DFT code but with smearing, older PAW data and coarser k-meshes, the spin–orbit part in its multicollinear form, which we trust less, differed from the projected form's by a median of 21%, and had the other sign for 6."}, "notes": ["These values belong to the calculated collinear order, which may well not be the real one, and another order would have others.", "The anisotropy field is 2K/M, the magnetic hardness is √(K/μ₀M²), and the bound on the energy product is for a coercivity as large as that field.", "The anisotropy is for 0 K, and includes the dipolar energy. We haven't tested the orbital moments against measurements.", "An element's sites are numbered as they come in the structure.", "The remaining notes are on the crystal's structure and ground state.", "Without a U, r²SCAN+rVV10 can turn an insulating sulfide or selenide with moments into a metal, as r²SCAN did GaV₄S₈ in our tests, though most such metals had no gap in HSE06 either.", "r²SCAN+rVV10 can give a metal moments that are too large, or that the real one lacks, and can choose the wrong order.", "r²SCAN's large moments on Mn made several metals' volumes over 5% too large in our tests."], "values": {"anisotropy_constant_MJ_per_m3": 3.35, "anisotropy_energy_meV_per_magnetic_atom": 1.4, "easy_axis": "[0.09 0 1]", "hard_axis": "[1 0 −0.12]", "direction_is_clear_of_the_k_point_error": true, "anisotropy_field_T": 16, "magnetic_hardness_parameter": 3.83, "bound_on_the_energy_product_kJ_per_m3": 57, "spin_magnetisation_T": 0.54, "orbital_moments_μB": {"spins along [0.09 0 1]": {"Mn1": 0.033, "Mn2": 0.042, "Te": 0.041, "Se1": 0.022, "Se2": 0.017, "Se3": 0.018}, "spins along b": {"Mn1": 0.032, "Mn2": 0.034, "Te": 0.039, "Se1": 0.013, "Se2": 0.014, "Se3": 0.014}}}, "structure": {"cell": {"a": 6.346, "b": 3.644, "c": 5.757, "beta": 89.88}, "sites": [["Mn", "1a", 0, 0, 0], ["Mn", "1b", 0.4793, 0.5, 0.0057], ["Te", "1a", 0.6567, 0, 0.7233], ["Se", "1a", 0.3244, 0, 0.2478], ["Se", "1b", 0.1588, 0.5, 0.7596], ["Se", "1b", 0.8201, 0.5, 0.2232]], "relaxed_in": "r²SCAN+rVV10", "starting_structure": "a calculated one from the Open Quantum Materials Database"}, "ground_state": {"method": "r²SCAN+rVV10", "program": "dft", "energy_above_hull_meV_per_atom": 42, "magnetic_order": "ferromagnetic"}, "notes_on_the_results": {"notes": ["Spin–orbit coupling is added to the collinear state by second variation. In r²SCAN the spin moments within atomic spheres are Mn1 3.44, Mn2 3.38, Te −0.25, Se1 −0.13, Se2 −0.18, Se3 −0.18 μB.", "The easiest direction is [0.09 0 1]. Spins along b cost 1.39 meV per magnetic atom more, and along [1 0 −0.12], the hardest, 1.44. The barrier between the first two is K = 3.35 MJ/m³, to within about 0.09 from the k-points and how they are summed.", "In meV per magnetic atom, the energy along b less that along [0.09 0 1] is made of +1.37 from spin–orbit coupling in second variation with smearing, +0.07 from removing the smearing and −0.05 from the dipolar fields between the atoms (without a sample's shape). Half the change in each element's spin–orbit energy is Mn +0.03, Te +0.60, Se +0.57. That splits what two elements cause together equally between them, and would add up to the first part if second order were exact.", "Orbital moments are means over a site's atoms, projected on orthogonalised (Löwdin) atomic orbitals, in second variation, and positive where parallel to the atom's spin.", "The dipolar part is summed over the spin density of the run without spin–orbit coupling. It leaves out each atom's field on itself, taking an atom to be all the points that lie nearest to it.", "In its projected form, r²SCAN sees the spin density only along the direction that is being tested, so a tilt of the spins away from that direction has no exchange field. Symmetry lets the spins cant when they lie along some of these directions. The projected form leaves out the energy of that canting, which can exceed the whole anisotropy, and reverse its sign.", "The finest k-mesh has 8,100 points. The directions' energies are summed on it by tetrahedra, which have no smearing but converge more slowly with the k-mesh. The density, the spin and orbital moments and the elements' shares have a Gaussian smearing of 0.1 eV. The PAW data and the cutoff, of 528 eV, are the defaults of the DFT code."]}, "run_times": {"this_property": ["r²SCAN single point (6 atoms, 300 k-points, spin-polarised): 47 s on 4 vCPUs (Intel Xeon).", "NumPy and SciPy, dipolar sum over the spin density: 4 s on 4 vCPUs (Intel Xeon).", "r²SCAN single point with force-theorem magnetic anisotropy, continued from the converged state, 2 runs (6 atoms, 300 k-points, spin-polarised): 6.2 min (2,400-point k-mesh for the non-self-consistent bands) and 14 min (8,100-point k-mesh for the non-self-consistent bands) on 4 vCPUs (Intel Xeon).", "Together these used 86 vCPU-minutes."]}}